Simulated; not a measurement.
{"formula": "Sr3PbSe4", "space_group": "Pmmm", "property": "spin–orbit splittings at the band edges", "method": {"name": "r²SCAN with spin–orbit coupling", "program": "dft", "known_error": "In our tests on 11 semiconductors with no atom heavier than tellurium, r²SCAN's split-off energies were typically 5% under the measured ones (in Carrier and Wei, arXiv:cond-mat/0403409), while its gaps are usually too narrow, and its spin splittings have had only one test against measurement (Sakano et al., arXiv:1205.3005)."}, "notes": ["The bands, and so the gap, were made self-consistent with spin–orbit coupling, with no atom moved.", "The crystal has an inversion, which with time reversal keeps every level twofold, so no band's spins are split.", "Coordinates of k are in the reciprocal axes of the conventional cell.", "The remaining notes are on the crystal's structure and ground state.", "The gap in r²SCAN+rVV10 is typically 20 to 30% too narrow, by our tests.", "With spin–orbit coupling a gap in r²SCAN+rVV10 is usually too narrow, so it needn't be nearer the real one than the gap without."], "values": {"r²SCAN_gap_without_the_coupling_eV": 2.27, "r²SCAN_gap_with_the_coupling_eV": 1.75, "valence_top_at": "zone-boundary point k = (0, 0.5, 0.5)", "conduction_bottom_at": "zone-boundary point k = (0, 0.5, 0.5)", "valence_spin_splitting_meV": 0, "valence_spin_splitting_coefficient_α_eV_Å": 0, "conduction_spin_splitting_meV": 0, "conduction_spin_splitting_coefficient_α_eV_Å": 0}, "structure": {"cell": {"a": 4.399, "b": 6.213, "c": 8.809}, "sites": [["Sr", "1a", 0, 0, 0], ["Sr", "2t", 0.5, 0.5, 0.2516], ["Pb", "1c", 0, 0, 0.5], ["Se", "1e", 0, 0.5, 0], ["Se", "1g", 0, 0.5, 0.5], ["Se", "2s", 0.5, 0, 0.2503]], "relaxed_in": "r²SCAN+rVV10", "starting_structure": "a guess, made by putting other elements into another crystal's structure, and relaxing or resizing it with learned potentials"}, "ground_state": {"method": "r²SCAN+rVV10", "program": "dft", "energy_above_hull_meV_per_atom": 6, "magnetic_order": "none"}, "notes_on_the_results": {"notes": ["Without the coupling, the conduction edge at the zone-boundary point k = (0.5, 0.5, 0) has three levels within 2.15 eV. With it, the second pair of levels there lies 1.29 eV higher than the first, and the third 2.54 eV higher. The closest fit to one threefold level has a split-off energy of 1.22 eV. That doesn't count as a value, since levels so far apart may be unrelated, and fit by chance.", "Without the coupling, the valence edge isn't a threefold level that lies clear of the other bands, so it gets no split-off energy."]}, "run_times": {"this_property": ["r²SCAN single point, 2 runs (8 atoms): 10 s (36 k-points) and 16 s (144 k-points) on 4 vCPUs (Intel Xeon).", "r²SCAN single point with band energies, 2 runs (8 atoms, 36 k-points): 14 s (bands at 29 k-points) and 21 s (bands at 79 k-points) on 4 vCPUs (Intel Xeon).", "r²SCAN+SOC single point with band energies (8 atoms, 36 k-points, with a search for the band edges over many further k-points): 20 s on 16 vCPUs (Intel Xeon).", "Together these used 9.4 vCPU-minutes."]}}